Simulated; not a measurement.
{"formula": "CoPt9Zn2", "space_group": "P4/mmm", "property": "orbital make-up of the electronic states", "method": {"name": "r²SCAN, with Löwdin's projections of the states", "program": "our DFT code", "known_error": "In our tests on 61 crystals, our DFT code and VASP agreed within 0.05 eV on a centre and 1 point on a share nine times in ten, but another choice of orbitals often changes a share by 10 to 60% of itself, and typically moves a centre by 0.1 eV, or by 0.3 for an early metal's d and 0.7 for a metal's p."}, "notes": ["Our DFT code projects the states on free atoms' orbitals, made orthogonal by Löwdin's method, and our own script averages over energy, so counts and shares are approximate.", "A shell's centre is the mean energy of the middle 80% of its filled states, over all its element's atoms, and its marks are the means around their 10% and 90% points. Its count includes its share of the bonds, so a formally empty shell has one too.", "In our tests against measurement (in arXiv:1505.05245 and arXiv:2007.11150), r²SCAN put the d states of Zn and Cd 1.6 to 3.2 eV too high.", "Energies are from the Fermi level, and states are counted down to −12 eV, or −17 for Zn 3d. A shell may have gaps between its marks, so its centre is a mean and needn't be a level. Weight in a distant band can pull a mark far out, and the centre too.", "Densities of states are of both spins, and are converged to about 5%, except beside narrow peaks and in dips. Those at the Fermi level are averaged over about 0.1 eV, so beside a steep edge they take in its tail.", "The rest of the states lies in shells that aren't named, such as most elements' outer s, or in no orbital, as between the atoms. Most metals' empty p shells aren't projected on, so their neighbours' counts and shares take in part of that weight.", "These states are calculated without spin–orbit coupling, which would split Pt 5d.", "The remaining notes are on the crystal's structure and ground state.", "r²SCAN can give a metal moments that are too large, or that the real one lacks, and can choose the wrong order."], "values": {"filled_shells": {"Co 3d": {"electrons_per_atom": 7.6, "centre_eV": -2.93, "lower_mark_eV": -5.3, "upper_mark_eV": -0.7}, "Pt 5d": {"electrons_per_atom": 9.0, "centre_eV": -3.47, "lower_mark_eV": -6.2, "upper_mark_eV": -1.0}, "Zn 3d": {"electrons_per_atom": 10.0, "centre_eV": -7.16, "lower_mark_eV": -7.5, "upper_mark_eV": -5.8}}, "states_at_the_fermi_level_per_eV_per_atom": 0.72, "mean_states_per_eV_per_atom_in_ranges_from_the_fermi_level": {"−1.5 to 0 eV": 0.99, "−0.3 to 0 eV": 0.7, "0 to 0.3 eV": 0.79, "0 to 1.5 eV": 0.51}, "shares_at_the_fermi_level_percent": {"Pt 5d": 83, "Co 3d": 6, "the rest": 11}, "states_at_the_fermi_level_per_eV_per_atom_of_its_element": {"Co 3d": 0.53, "Pt 5d": 0.8, "Zn 3d": 0.008}}, "structure": {"cell": {"a": 3.883, "c": 11.658}, "sites": [["Co", "1a", 0, 0, 0], ["Pt", "1c", 0.5, 0.5, 0], ["Pt", "2e", 0, 0.5, 0.5], ["Pt", "2h", 0.5, 0.5, 0.332], ["Pt", "4i", 0, 0.5, 0.1643], ["Zn", "2g", 0, 0, 0.3339]], "relaxed_in": "r²SCAN", "starting_structure": "a calculated one from the Alexandria database"}, "ground_state": {"method": "r²SCAN", "program": "our DFT code", "energy_above_hull_meV_per_atom": 0, "magnetic_order": "antiferromagnetic"}, "notes_on_the_results": {"notes": ["Within 1.5 eV of the Fermi level the density of states, per eV and atom and averaged over about 0.1 eV, is highest (1.54) at −1.25 eV. Within 1.5 eV of the Fermi level it is lowest (0.13) at the upper end of that range."]}, "run_times": {"this_property": ["Our DFT code, r²SCAN single point with density of states (24 atoms, 7×7×7 k-mesh, 12×12×12 k-mesh for the density of states, spin-polarised): 5.6 min on 16 vCPUs (Intel Xeon)."]}}